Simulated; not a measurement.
{"formula": "V2O5", "space_group": "P2_1/m", "property": "point defect", "of": {"defect": "N on O's site", "site": ["O", "2e", 0.4397, 0.25, 0.3242]}, "method": {"name": "r²SCAN+rVV10 supercell at one k-point, searched from several starting structures in PBEsol, relaxed in VASP, given its energies by single points in our DFT code, corrected for its size, and set against HSE06's band edges", "program": "VASP 6.6.1 for the supercells' structures, with our DFT code for their energies, our DFT code for the band edges and the permittivity, and pydefect 0.10.1 for the correction", "known_error": "Twenty-four acceptors' levels were 0.26 eV from measured ones on average, and mostly too deep; formation energies were 0.5 eV off for Schottky and Frenkel pairs, nearly all in halides, and a like calculation of neutral oxygen vacancies was 0.8 eV off. All those tests but the oxygen vacancies' had VASP's energies for the supercells, and not our DFT code's. The cells weren't relaxed again in our DFT code, which would usually change the energies only slightly. A capture's relaxation and emission peak are more sensitive to that."}, "notes": ["Its structure at a charge of +1 isn't described here, and may differ by bonds that are broken or made. No charge more positive than +3 was calculated, though it may reach one, so a level may be missing, and the formation energy too high. Only the nearest neighbours are listed, so longer bonds may be left out. In such a compound of V, HSE06's gap may be too wide as well as too narrow, and the levels' depths err with it. The edges' error also passes into the formation energies of charged states, and of those with a shallow or localised carrier.", "The remaining notes are on the crystal's structure and ground state.", "The measured crystal that matches it was made under high pressure, and may be only metastable at normal pressure.", "A real form can lie above another if it is made at high pressure or temperature. DFT can also misrank two forms, as r²SCAN puts rutile above anatase, and hcp Co above bcc.", "The gap in r²SCAN+rVV10 is typically 20 to 30% too narrow, by our tests."], "caution": "Some of these results are doubtful; see the notes after them.", "values": {"host_band_gap_eV": 2.89, "stable_charges": null, "transition_levels": [{"charges": "+3/+2", "above_valence_band_eV": null, "below_conduction_band_eV": null}, {"charges": "+2/+1", "above_valence_band_eV": null, "below_conduction_band_eV": null}, {"charges": "+1/-1", "above_valence_band_eV": null, "below_conduction_band_eV": null}], "formation_energy_with_fermi_level_at_valence_band_top_eV": {"+3": null, "+2": null, "+1": null, "0": 4.81, "-1": 6.25}, "formation_energy_with_fermi_level_in_mid_gap_eV": null, "growth_for_these_energies": {"chemical_potentials_from_elements_at_0_K_eV": {"N": -1.03, "O": -1.04}, "in_equilibrium_with": ["N₂ gas at 1000 K and 1 bar", "solid V₃O₇ from the Materials Project"]}, "unpaired_electrons": {"+3": null, "+2": null, "+1": null, "-1": 0}, "capture_of_a_carrier": {"charge_before": 0, "captures": "electron", "zero_phonon_line_eV": 1.45, "relaxation_energy_eV": 0.78, "mean_phonon_energy_meV": 74, "huang_rhys_factor": 10.5, "classical_barrier_to_nonradiative_capture_eV": 0.15, "emission_peak_if_radiative_eV": 0.67, "emission_width_at_300_K_eV": 0.6}}, "structure": {"cell": {"a": 6.261, "b": 3.537, "c": 7.043, "beta": 90.46}, "sites": [["V", "2e", 0.1953, 0.25, 0.4002], ["V", "2e", 0.742, 0.25, 0.2181], ["O", "2e", 0.0369, 0.25, 0.1983], ["O", "2e", 0.261, 0.25, 0.6958], ["O", "2e", 0.4397, 0.25, 0.3242], ["O", "2e", 0.6765, 0.25, 0.0038], ["O", "2e", 0.8542, 0.25, 0.5325]], "relaxed_in": "r²SCAN+rVV10", "starting_structure": "a measured one from the Crystallography Open Database"}, "ground_state": {"method": "r²SCAN+rVV10", "program": "our DFT code", "energy_above_hull_meV_per_atom": 16, "magnetic_order": "none"}, "notes_on_the_results": {"notes": ["Charges from +3 to −1 were calculated, in a supercell of 84 atoms whose images lie 10.0 Å apart. There, at one mean-value k-point, away from Γ, VASP relaxed 18 defect structures with PBEsol, and then, with r²SCAN+rVV10, the best at each charge that the defect held. A relaxation stops, often at its first step in the second functional, once it is predicted to gain under 4 meV more in the first or 8 meV in the second, and that gain is counted. One that runs out of steps may have up to 50 meV left. The size correction (after Kumagai and Oba) uses a static permittivity of 6 to 48 by axis. Of three sites it is on the one that is lowest at a charge of −1, by 0.05 and 0.78 eV in PBEsol. Its other charges were started only there, and on another site its levels may differ. Of the five sites that O has, only three were calculated.", "Aligned by the mean electrostatic potential, HSE06's valence-band top lies 0.61 eV below r²SCAN+rVV10's, and its conduction-band bottom 0.52 eV above r²SCAN+rVV10's, whose gap is 1.76 eV with the supercell's settings. Unless it is said below, a deep level stays put while those edges move, so its depth changes by that edge's shift.", "The formation energies and levels are from single points in our DFT code with r²SCAN+rVV10, at the same k-point, on the structures that VASP relaxed: the perfect cell's and the defect's at charges of +3, +2, +1, 0 and −1. The elements' energies are our DFT code's too, as the chemical potentials are. The structures, the spins, the orbitals that decide which states count and the relaxation that follows a capture are VASP's. So are r²SCAN's own gap and band edges above.", "At a charge of −1, it has 2 V at 1.64 to 1.91 Å, where O had 2 V at 1.62 to 2.04 Å. At a charge of +2, with one unpaired electron and 53% of the atoms' spin on one N, it has 1 O at 1.31 Å, where O had 1 V at 1.62 Å (of which 1 V is now 2.03 Å away), and lies 0.6 Å off the site, and one O atom has moved 0.8 Å towards the defect's site. At a charge of +3, it has 1 O at 1.22 Å, where O had 1 V at 1.62 Å (of which 1 V is now 2.16 Å away), and lies 0.3 Å off the site, and one O atom has moved 1.2 Å towards the defect's site.", "By these energies the crystal can't form from O₂ at 1000 K and 1 bar (−1.10 eV for O), so the growth that needs the least of that gas is taken, whether or not it is the best.", "At a charge of 0 the defect can capture an electron from the conduction-band bottom, which frees 1.45 eV. The atoms then move, by 1.5 amu^½ Å in mass-weighted distance, and give 0.78 eV to phonons, so the emission peaks at 0.67 eV. Of that relaxation, 0.23 eV is the correction for the cell's size, mostly for the ions' polarisation beyond it. The motion and its forces are only those within the cell. By the forces that set off that motion, the phonons' mean energy is 74 meV, and so the Huang–Rhys factor is 11. That makes the band 0.57 eV wide at half its height in the cold, and 0.60 eV at 300 K. The two states' parabolas cross 0.15 eV up, which is the classical barrier to capture without light. Any error in HSE06's gap passes into these energies. This capture is at the level (0/−1), 1.44 eV above the valence-band top and 1.45 eV below the conduction-band bottom. That isn't among the levels above, since the state at a charge of 0 didn't come out stable. In that state, with one unpaired electron and 49% of the atoms' spin on one N, it has 2 V at 1.73 to 2.00 Å, where O had 2 V at 1.62 to 2.04 Å. Stiff modes rule the phonons' mean energy, so the Huang–Rhys factor is a lower bound. In our tests in GaN, this method's emission peaks were 0.15 to 0.9 eV too low.", "The closed shell at a charge of +1 came out unstable beside a stable open one, from whose structure it wasn't started. So a lower form or spin of it may have been missed, and its energy and levels aren't settled. That charge may be the lowest in mid-gap, so the energy there isn't settled.", "With the Fermi level near enough to the valence-band top its energy is below zero, so it would form until it had pushed the Fermi level back.", "With two or more holes, this defect may have a lower structure than the search found, since the atoms around it can then bond or move in more ways than were tried. So the values that this is likeliest to change aren't given, and the others are for the structures that were found.", "The remaining notes are on the crystal's structure and ground state.", "The crystal lies 16 meV per atom above another structure of this formula, one from our own calculations in space group P4/n."]}, "run_times": {"this_property": ["Our DFT code, r²SCAN single point, 2 runs (14 atoms): 8 s (60 k-points) and 17 s (252 k-points) on 4 vCPUs.", "Our DFT code, r²SCAN single point with band energies (14 atoms, 60 k-points, bands at 137 k-points): 7 s on 16 vCPUs (AMD EPYC).", "Our DFT code, r²SCAN single point with band energies, 4 runs (14 atoms): from 6 s (60 k-points, bands at 10 k-points) to 11 s (108 k-points, bands at 4 k-points) on 4 vCPUs, summing to 37 s.", "Our DFT code, HSE06 single point with band energies (14 atoms, 72 k-points, bands at 6 k-points): 93 s on 16 vCPUs (AMD EPYC).", "Our DFT code, r²SCAN DFPT Γ-point phonons, permittivity and Born charges with their ground state (14 atoms, 96 k-points, further k-points of its own for the field's response): 23 s on 16 vCPUs (AMD EPYC).", "pydefect, finite-size charge corrections, 21 runs: 2 to 4 s each on 4 vCPUs (AMD EPYC), summing to 57 s.", "Our DFT code, r²SCAN+rVV10 single point, 6 runs (84 atoms, 1 k-point): from 27 s (charged cell) to 76 s (spin-polarised) on 4 vCPUs (Intel Xeon), summing to 4.0 min.", "Our DFT code, r²SCAN+rVV10 single point with band energies (14 atoms, 108 k-points, bands at 4 k-points): 14 s on 4 vCPUs (Intel Xeon).", "Its runs, timed or not, include those on the perfect crystal, and any on an element, but not those behind its hull of competing phases."]}}